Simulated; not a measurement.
{"formula": "Rh3Cu", "space_group": "I4/mmm", "property": "relaxed structure and formation energy", "method": {"name": "r²SCAN", "program": "dft", "known_error": "On alloys and other crystals with few anions or none in our tests, it missed measured formation enthalpies by 0.05 eV per atom and volumes by 1.5% on average. Its competing phases and elements may have used any of our builds. Put on one zero, their energies agreed within 0.13 meV per atom in nine of ten, but about one magnetic run in fifty ended in another state."}, "notes": ["A learned potential took the relaxation's first steps, and DFT finished it. No distortion of lower symmetry was looked for, except any that an order of spins or orbitals brings, so the crystal may be unstable against one.", "The hull is built from a list of measured and predicted phases of these elements, in the same method. Most of those were relaxed by a learned potential and then loosely by DFT, which in a few left the potential's cell as it was.", "In our tests the cohesive energies of 22 transition metals missed by 0.4 eV per atom on average, and a compound carries its elements' errors in proportion.", "The states at the Fermi level are averaged over about 0.1 eV.", "A label such as Rh1 counts that element's sites, in the structure's order.", "The formation energy is relative to fcc Rh and fcc Cu.", "Our list of phases has no other structure of this formula, so none was compared."], "structure": {"cell": {"a": 3.745, "c": 7.552}, "sites": [["Rh", "2a", 0, 0, 0], ["Rh", "4d", 0, 0.5, 0.25], ["Cu", "2b", 0, 0, 0.5]], "relaxed_in": "r²SCAN", "before_relaxation": {"source": "a calculated one from the Alexandria database", "space_group": "I4/mmm", "cell": {"a": 3.795, "c": 7.642}, "sites": [["Rh", "2a", 0, 0, 0], ["Rh", "4d", 0, 0.5, 0.25], ["Cu", "2b", 0, 0, 0.5]]}}, "values": {"formation_energy_eV_per_atom": 0.03, "energy_above_hull_meV_per_atom": 30, "cohesive_energy_eV_per_atom": 5.02, "band_gap_eV": 0.0, "states_at_fermi_level_per_eV_per_atom": 1.13, "unenhanced_sommerfeld_coefficient_mJ_per_K2_per_mol_of_atoms": 2.67, "density_g_per_cm3": 11.67, "volume_Å3_per_atom": 13.24, "magnetic_order": "none", "dimensions_of_bonding": 3, "is_polar": false, "nearest_neighbours_Å": {"Rh–Cu": 2.65, "Rh–Rh": 2.65}, "neighbours": {"Rh1": "4 Cu at 2.65 Å and 8 Rh at 2.66 Å [cuboctahedron]", "Rh2": "8 Rh (4 at 2.65 and 4 at 2.66 Å) and 4 Cu at 2.66 Å [cuboctahedron]", "Cu": "12 Rh (4 at 2.65 and 8 at 2.66 Å) [cuboctahedron]"}, "shortest_distances_of_other_pairs_Å": {"Cu–Cu": 3.74}, "lowest_mixture_of_other_formulas": [{"formula": "Rh", "share_of_atoms": 0.75}, {"formula": "Cu", "share_of_atoms": 0.25}], "energy_above_that_mixture_meV_per_atom": 30}, "notes_on_the_results": {"notes": ["No lower state came from starting with parallel or opposed spins."]}, "run_times": {"relaxation_and_ground_state": ["The learned potential PET-MAD, first guess at the structure, which DFT may not use (4 atoms): 12 s on 4 vCPUs (AMD EPYC).", "r²SCAN single point, 10 runs: from 4 s (4 atoms, 600 k-points, spin-polarised, light settings) to 33 s (8 atoms, 300 k-points, spin-polarised, light settings) on 4 vCPUs, summing to 1.7 min.", "r²SCAN relaxation (4 atoms, 800 k-points, 5 steps): 5 s on 16 vCPUs (AMD EPYC).", "r²SCAN relaxation (4 atoms, 3,888 k-points, 4 steps): 18 s on 4 vCPUs (Intel Xeon 6975P-C).", "r²SCAN single point with band energies (4 atoms, 864 k-points, bands at 336 k-points): 9 s on 4 vCPUs (Intel Xeon 6975P-C).", "Together these used 11 vCPU-minutes."]}}